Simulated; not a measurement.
{"fragment": "SiH2Cl", "formula": "SiH2Cl", "covered_by": "CH2CHCH2*, 7 in the cell, or 4.4 a nm²", "face": "MnP-type RhSi(011)", "about": "Part of a network of reactions for the thermal atomic layer deposition of RhSi on itself. The slab was cut from the crystal at rev-vdW-DF2's lattice (a = 5.570, b = 3.107, c = 6.393 Å), and is 7.0 Å thick, with its lowest 50% of atoms held and Si outermost. In rev-vdW-DF2 it had the lowest surface energy of 38 endings of 9 low-index faces that aren't polar, each in its smallest cell, at chemical potentials midway between those of the film's equilibria with its two neighbouring solids. In rev-vdW-DF2's tests of this slab with Cl, CO and an adatom, a finer k-mesh than the energies' moved an energy of adsorption by up to 0.02 eV (1.2%), and more held layers by 0.05 eV (3.8%), where the percentages are of those energies' mean size. The film is taken to be this form of the crystal, though it may grow in another, or be amorphous.", "method": "Plane-wave PAW DFT in our DFT code. rev-vdW-DF2 made the structures and vibrations, from starts that learned potentials proposed, and r²SCAN+rVV10, optB88-vdW and RPBE are single points on those structures. optB88-vdW is close kin to rev-vdW-DF2, so their agreement shows little. RPBE has no dispersion, so it binds large fragments too weakly, to the slab and to each other. A star marks what is adsorbed. Energies are electronic, with no zero-point energy unless they say so. PET-MAD ran with D3 dispersion. The slab is Rh48Si48, with its lowest 48 atoms held, in a cell of 1.58 nm² by 25 Å, with a dipole correction. Its k-mesh is 2×2 shifted for structures and 2×2 shifted for energies, which are extrapolated from a Gaussian smearing of 0.2 eV. Each energy had a search for lower electronic states. rev-vdW-DF2's also tested for a magnet, and the other methods have spin only where it found one. In a bond or a structure the slab's atoms are marked (s) and the layer's (l), and z is from the slab's highest atom under the layer alone. Atoms count as bonded within 1.22 times the sum of their covalent radii plus 0.1 Å, and hollows of different stacking aren't told apart. Wavenumbers are with the slab held still, so by the reduced mass the stretch of a bond to one of its atoms is too low, by up to about half where that atom is much the lighter. The layer is held still too, so the stretch of a heavy atom's bond to one of its light atoms can be several times too low. The layer's copies are spectators, and whatever the equation names is added to them. Every structure has that same count, which stay whole on the slab but are arranged anew, and its energy is taken against the layer alone, as its own search arranged it, which needn't be the lowest way. What is added can squeeze the spectators into the rest of a small cell, which can cost more than on a wide face at this coverage. Only a metal atom that is added, bare or in a complex, may bond to spectators, and not if one of its ligands is their like. Any other bond to one counts as another species, and so as another step. Whether such a layer would form, or last at a process's temperature, isn't tested here.", "the_layer_alone_in_rev-vdW-DF2": {"copies_by_their_bonds": {"C to 1 Si": 4, "C to 1 Rh (×2); C to 1 Si": 2, "C to 1 Rh; C to 1 Si (×2)": 1}}, "known_errors": ["Against 9 binding energies of H, O and small molecules on Ru, Rh and Ir, derived from measurements, the mean absolute error was 0.33 eV (29% of the mean size) in rev-vdW-DF2, 0.49 (43%) in r²SCAN+rVV10, 0.33 (29%) in optB88-vdW and 0.29 (25%) in RPBE. In rev-vdW-DF2, all of them were too strong. RPBE's error is mostly that of NH₃ and two alkanes, which it binds too weakly or not at all. In rev-vdW-DF2, 7 differences between them of over 0.2 eV (0.61 on average) were 25% off, and 100% had the right sign. So rev-vdW-DF2 missed our pass mark (0.2 eV and 25%, with differences under 50% off and 85% right in sign). Trends between faces are barely tested. No measured case had a halogen, a precursor or a large ligand, or was on Mo or a compound.", "That check is of clean faces. Among spectators only two values were checked, water's binding among O on Ru and CO's barrier to burning among O on Rh (with 0.44 of a layer, against the measured 0.5), and the mean absolute error was 0.18 eV (20% of the mean size) in rev-vdW-DF2, 0.33 (37%) in r²SCAN+rVV10, 0.18 (21%) in optB88-vdW and 0.27 (30%) in RPBE. These are too few for a pass.", "A lower arrangement may exist. A fragment that is no step's reactant has seldom had such a start.", "Of 161 random states and tops on covered faces, a search twice as long from another seed found one lower by over 0.1 eV for 29 (18%), by 1.12 eV at most, and only a higher one for 25. It found one for 1 of the 2 that had none.", "In 14 random cases with no spin in the narrower cells, VASP's r²SCAN+rVV10 gave the saddles' heights over their two ends within 0.008 eV of this program's on average (1.0% of their mean size), and 0.04 eV at worst."], "search": "The learned potential PET-MAD relaxed 64 starts, and then 64 changes to the lowest. Some were set aside, as it broke up (8 starts); it bonded to a spectator (7 starts). Another learned potential relaxed the lowest again. DFT relaxed 5 of the proposed structures.", "reaction": "SiH4(g) + HCl(g) → SiH2Cl* + 1.5 H2(g)", "its_energy_eV": {"covered": {"rev-vdW-DF2": -1.38, "r²SCAN+rVV10": -1.51, "optB88-vdW": -1.38, "RPBE": -0.33, "range": "1.18 eV, 103% of their mean size (0.13 eV without RPBE)", "signs": "agree"}, "clean": {"rev-vdW-DF2": -2.17, "r²SCAN+rVV10": -2.31, "optB88-vdW": -2.09, "RPBE": -1.35}}, "rise_from_the_clean_face_eV": {"rev-vdW-DF2": 0.79, "r²SCAN+rVV10": 0.8, "optB88-vdW": 0.71, "RPBE": 1.01, "range": "0.30 eV, 36% of their mean size (0.09 eV without RPBE)", "signs": "agree"}, "in_rev-vdW-DF2": {"bonded": "Si to 2 Rh; H to 1 Rh; Cl to 1 Si", "bonded_on_the_clean_face": "Si to 2 Rh; H to 1 Rh; Cl to 1 Si", "bonds_to_the_slab_Å": {"Si1–Rh(s)": [2.29, 2.42], "H2–Rh(s)": [1.8], "Cl4–Si(s)": [2.49]}, "own_bonds_Å": {"Si1–H2": 1.64, "Si1–H3": 1.49, "Si1–Cl4": 2.26}, "bader_charge_e": 0.14, "bader_charges_e": {"Si1": 1.93, "H2": -0.47, "H3": -0.62, "Cl4": -0.7}, "work_function_eV": {"the_layer_alone": 4.34, "with_it": 4.33}, "wavenumbers_cm-1": "89 114 158 239 318 352 515 662 789 1108 1477 2175", "to_the_nearest_spectators_Å": ["H2–C(l) 2.75", "Cl4–H(l) 2.83", "Si1–H(l) 2.87"], "structure_Å": "Si1 0.00 0.00 1.00; H2 0.80 -1.44 1.08; H3 0.48 0.76 2.18; Cl4 -1.88 -0.76 2.01; Rh(s) -0.65 0.80 -1.05; Rh(s) 1.36 -1.19 -0.61; Si(s) -2.60 -0.43 -0.35; C(l) 2.20 -2.89 2.95; H(l) -3.95 -2.69 2.14; H(l) 2.51 -0.43 2.31"}, "doubts": ["Some of these results are doubtful; see the notes after them."], "notes_on_the_results": {"doubts": ["In rev-vdW-DF2 1 of 5 starts of SiH2Cl* on the clean face didn't stay as they were. The lowest of those became SiH2* + Cl*, 0.11 eV below the given state, which may be short-lived."]}, "run_times": ["a search for a fragment's layers with the learned potential PET-MAD (208 atoms): 9,397 s on 16 vCPUs (AMD EPYC).", "anneals by molecular dynamics, and relaxations with a learned potential, and not DFT (152 atoms): 125 s on one shared H100.", "relaxations with a learned potential, and not DFT, 2 runs (152 to 156 atoms): 3 s each on one shared H100.", "rev-vdW-DF2 relaxation of a slab in our DFT code, 10 runs (152 to 156 atoms): 175 to 759 s each on 16 vCPUs (AMD EPYC, Intel Xeon).", "rev-vdW-DF2 single point on a slab in our DFT code, with a search for lower electronic states, 3 runs (152 to 156 atoms): 43 to 436 s each on 16 vCPUs (AMD EPYC).", "a search for a fragment's poses with the learned potential PET-MAD (100 atoms): 187 s on 16 vCPUs (AMD EPYC).", "a search for a fragment's poses among spectators with the learned potential PET-MAD (156 atoms): 1,266 s on 16 vCPUs (Intel Xeon).", "r²SCAN+rVV10 single point on a slab in our DFT code, with a search for lower electronic states, 2 runs (152 to 156 atoms): 161 to 252 s each on 16 vCPUs (AMD EPYC).", "optB88-vdW single point on a slab in our DFT code, with a search for lower electronic states, 2 runs (152 to 156 atoms): 45 to 68 s each on 16 vCPUs (AMD EPYC).", "RPBE single point on a slab in our DFT code, with a search for lower electronic states, 2 runs (152 to 156 atoms): 36 to 49 s each on 16 vCPUs (AMD EPYC).", "rev-vdW-DF2 force constants of an adsorbate by finite differences in our DFT code (156 atoms): 580 s on 16 vCPUs (AMD EPYC)."]}